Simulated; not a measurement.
{"formula": "RhHf3S6", "space_group": "R-3", "property": "Bader charges", "method": {"name": "r²SCAN, with Bader's analysis of the density", "program": "our DFT code", "known_error": "In our tests on over 100 crystals, our DFT code's and VASP's mean charges of an element differed by 0.01 e in the median, and by about 0.3 e at most, in perchlorates, where our DFT code's match a calculation with all the electrons."}, "notes": ["A Bader charge is not an oxidation state: in a salt it's usually smaller, and in an alloy it also counts how the atoms share the space.", "Our own script averages the atoms' charges, and gives any maximum of the density on a bond between two like atoms of a non-metal or metalloid to those atoms.", "Electrons between the atoms, as in an electride, count as an atom's unless the density has a maximum there.", "The values leave out spin–orbit coupling.", "The remaining notes are on the crystal's structure and ground state.", "The magnetic orders were compared without spin–orbit coupling, which is strong on Rh, and can change which is lowest.", "r²SCAN can give a metal moments that are too large, or that the real one lacks, and can choose the wrong order."], "structure": {"cell": {"a": 6.209, "c": 17.634}, "sites": [["Rh", "3a", 0, 0, 0], ["Hf", "3b", 0, 0, 0.5], ["Hf", "6c", 0, 0, 0.1718], ["S", "18f", 0.0033, 0.3404, 0.7488]], "relaxed_in": "r²SCAN", "starting_structure": "a calculated one from the Alexandria database"}, "values": {"mean_charges_e": {"Rh": 0.41, "Hf": 2.1, "S": -1.12}, "mean_basin_volumes_Å3": {"Rh": 15.6, "Hf": 12.3, "S": 24.0}}, "ground_state": {"method": "r²SCAN", "program": "our DFT code", "energy_above_hull_meV_per_atom": 85, "magnetic_order": "antiferromagnetic"}, "run_times": {"this_property": ["Our DFT code, r²SCAN single point with Bader charges (20 atoms, 256 k-points, spin-polarised): 35 s on 16 vCPUs (AMD EPYC)."]}}